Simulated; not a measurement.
{"formula": "ZnSiP", "space_group": "Cm", "property": "Bader charges", "method": {"name": "r²SCAN+rVV10, with Bader's analysis of the density", "program": "our DFT code", "known_error": "In our tests on over 100 crystals, our DFT code's and VASP's mean charges of an element differed by 0.01 e in the median, and by about 0.3 e at most, in perchlorates, where our DFT code's match a calculation with all the electrons."}, "notes": ["A Bader charge is not an oxidation state: in a salt it's usually smaller, and in an alloy it also counts how the atoms share the space.", "Our own script averages the atoms' charges, and gives any maximum of the density on a bond between two like atoms of a non-metal or metalloid to those atoms.", "Electrons between the atoms, as in an electride, count as an atom's unless the density has a maximum there."], "structure": {"cell": {"a": 6.799, "b": 3.974, "c": 8.455, "beta": 98.24}, "sites": [["Zn", "2a", 0, 0, 0], ["Zn", "2a", 0.4531, 0, 0.7326], ["Si", "2a", 0.0398, 0, 0.4138], ["Si", "2a", 0.6897, 0, 0.322], ["P", "2a", 0.1095, 0, 0.6837], ["P", "2a", 0.6739, 0, 0.0504]], "relaxed_in": "r²SCAN+rVV10", "starting_structure": "a calculated one from the Alexandria database"}, "values": {"mean_charges_e": {"Zn": 0.64, "Si": 0.49, "P": -1.13}, "mean_basin_volumes_Å3": {"Zn": 14.1, "Si": 17.9, "P": 24.5}}, "ground_state": {"method": "r²SCAN+rVV10", "program": "our DFT code", "energy_above_hull_meV_per_atom": 96, "magnetic_order": "none"}, "run_times": {"this_property": ["Our DFT code, r²SCAN+rVV10 single point with Bader charges (6 atoms, 845 k-points): 15 s on 16 vCPUs (AMD EPYC)."]}}